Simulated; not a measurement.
{"formula": "Li8Pb3", "space_group": "R-3m", "property": "relaxed structure and formation energy", "method": {"name": "r²SCAN", "program": "our DFT code", "known_error": "On alloys and other crystals with few anions or none in our tests, it missed measured formation enthalpies by 0.05 eV per atom and volumes by 1.5% on average. Its competing phases and elements may have used one too. Put on one zero, their energies agreed within 0.13 meV per atom in nine of ten, but about one magnetic run in fifty ended in another state."}, "notes": ["A learned potential took the relaxation's first steps, and DFT finished it. No distortion of lower symmetry was looked for, except any that an order of spins or orbitals brings, so the crystal may be unstable against one.", "The values with spin–orbit coupling rest on a further run, with no atom moved. All the others leave it out. In our tests on six compounds, our DFT code and VASP differed by 0.01 eV per atom on average in the coupling's effect on the formation energy.", "The hull is built from a list of measured and predicted phases of these elements, in the same method. Most of those were relaxed by a learned potential and then loosely by DFT, which in a few left the potential's cell as it was.", "Without spin–orbit coupling, which lowers free atoms of Tl, Pb, Bi and Po, the cohesive energy is too high.", "The states at the Fermi level are averaged over about 0.1 eV.", "A label such as Li1 counts that element's sites, in the structure's order.", "The formation energy is relative to bcc Li and fcc Pb.", "Our list of phases has no other structure of this formula, so none was compared."], "structure": {"cell": {"a": 4.742, "c": 32.027}, "sites": [["Li", "6c", 0, 0, 0.0883], ["Li", "6c", 0, 0, 0.1787], ["Li", "6c", 0, 0, 0.273], ["Li", "6c", 0, 0, 0.362], ["Pb", "3a", 0, 0, 0], ["Pb", "6c", 0, 0, 0.4528]], "relaxed_in": "r²SCAN", "before_relaxation": {"source": "a measured one from the Crystallography Open Database", "space_group": "R-3m", "cell": {"a": 4.757, "c": 32.05}, "sites": [["Li", "6c", 0, 0, 0.0909], ["Li", "6c", 0, 0, 0.1818], ["Li", "6c", 0, 0, 0.2727], ["Li", "6c", 0, 0, 0.3636], ["Pb", "3a", 0, 0, 0], ["Pb", "6c", 0, 0, 0.4545]]}}, "values": {"formation_energy_eV_per_atom": -0.395, "energy_above_hull_meV_per_atom": 0, "cohesive_energy_eV_per_atom": 2.31, "band_gap_eV": 0.0, "states_at_fermi_level_per_eV_per_atom": 0.19, "unenhanced_sommerfeld_coefficient_mJ_per_K2_per_mol_of_atoms": 0.45, "density_g_per_cm3": 5.41, "volume_Å3_per_atom": 18.9, "magnetic_order": "none", "formation_energy_with_spin_orbit_eV_per_atom": -0.415, "band_gap_with_spin_orbit_eV": 0.0, "states_at_fermi_level_with_spin_orbit_per_eV_per_atom": 0.2, "dimensions_of_bonding": 3, "is_polar": false, "nearest_neighbours_Å": {"Li–Pb": 2.83, "Li–Li": 2.84}, "neighbours": {"Li1": "4 Pb (1 at 2.83 and 3 at 2.91 Å) and 7 Li (3 at 2.88, 1 at 2.89 and 3 at 3.34 Å)", "Li2": "5 Li (3 at 2.84, 1 at 2.89 and 1 at 3.02 Å) and 6 Pb (3 at 2.96 and 3 at 3.33 Å)", "Li3": "8 Li at 2.85 to 3.02 Å and 6 Pb (3 at 3.33 and 3 at 3.35 Å)", "Li4": "10 Li (4 at 2.85 to 2.92 and 6 at 3.30 to 3.34 Å) and 4 Pb (3 at 2.89 and 1 at 2.91 Å)", "Pb1": "14 Li (2 at 2.83, 6 at 2.89 and 6 at 3.35 Å)", "Pb2": "13 Li (4 at 2.91, 3 at 2.96 and 6 at 3.33 Å) and 1 Pb at 3.02 Å"}, "lowest_mixture_of_other_formulas": [{"formula": "Li13Pb5", "space_group": "P-3m1", "share_of_atoms": 0.909, "formation_energy_eV_per_atom": -0.393, "structure_is_by_analogy": true}, {"formula": "Li7Pb2", "space_group": "P-3m1", "share_of_atoms": 0.091, "formation_energy_eV_per_atom": -0.381, "structure_is_from": "the Materials Project"}], "energy_above_that_mixture_meV_per_atom": -2}, "measured": ["Measured at an unlisted temperature: a = 4.757 Å and c = 32.050 Å (Zeitschrift für Kristallographie 193, 217, 1990; COD 8104021). The relaxed volume is 0.7% smaller. In the measured cell, the relaxed fractional coordinates put every atom within 0.10 Å of its measured place.", "Measured: volume 19.03 Å³/atom (diffraction)."], "notes_on_the_results": {"notes": ["The relaxed crystal is itself among the listed phases, one from the Materials Project, and the Materials Project or the COD lists a sample in its space group.", "No moments survive from a start with parallel spins."]}, "run_times": {"relaxation_and_ground_state": ["Our DFT code, r²SCAN single point, 4 runs (11 atoms): from 6 s (200 k-points, light settings) to 17 s (512 k-points) on 4 vCPUs, summing to 40 s.", "Our DFT code, r²SCAN relaxation, 2 runs (11 atoms, 4 steps): 6 s (242 k-points) and 6 s (512 k-points) on 16 vCPUs (AMD EPYC).", "Our DFT code, r²SCAN single point with band energies (11 atoms, 338 k-points, bands at 126 k-points): 9 s on 16 vCPUs (AMD EPYC).", "Our DFT code, r²SCAN single point with density of states (11 atoms, 100 k-points, 800-point k-mesh for the density of states): 5 s on 16 vCPUs (AMD EPYC).", "Our DFT code, r²SCAN+SOC single point with density of states (11 atoms, 100 k-points, 800-point k-mesh for the density of states): 11 s on 16 vCPUs (AMD EPYC).", "Together these used 13 vCPU-minutes."]}}